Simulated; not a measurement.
{"formula": "YWN3", "space_group": "P2_1/m", "property": "Seebeck coefficient against doping and temperature", "of": {"carriers": "holes"}, "method": {"name": "Boltzmann equation at a constant relaxation time, on r²SCAN's bands with spin–orbit coupling", "program": "The DFT code and BoltzTraP2 26.3.1", "known_error": "In our only tests with gaps over 1 eV in r²SCAN, on three oxides and TiCoSb, whose gaps reach 2.2 eV, it fell short of all 14 measured coefficients, typically by a third."}, "notes": ["BoltzTraP2 interpolated the bands from 390 k-points that symmetry leaves distinct, and misses further points near the edges by about 1 meV.", "Each mass is that of one parabolic band with as many holes and the same conductivity or Seebeck coefficient.", "The values without an axis are for grains of all orientations side by side. In so low a symmetry the axes are the conductivity's principal ones, which are found anew at each doping and temperature.", "While one sign of carrier conducts, the coefficient depends on how the relaxation time changes with energy, and not on its length. The second set of values has scattering in proportion to the density of states, which in doped crystals missed measurements by more, nearly always falling short, and sometimes had the wrong sign.", "Doping only moves the Fermi level in the static crystal's bands, which is crude at 10²¹ per cm³. Phonon drag and polarons are left out, and whether the crystal can be so doped or so heated isn't calculated.", "The remaining notes are on the crystal's structure and ground state.", "The gap in r²SCAN is typically 20 to 30% too narrow, by our tests."], "caution": "Some of these results are doubtful; see the notes after them.", "values": {"net_doping_per_cm3": [1e+18, 1e+19, 1e+20, 1e+21], "seebeck_coefficient_microvolt_per_K": {"300 K": [642, 444, 255, 96], "600 K": [732, 534, 337, 149], "900 K": [772, 574, 376, 181]}, "seebeck_coefficient_with_scattering_by_density_of_states_microvolt_per_K": {"300 K": [544, 349, 175, 58], "600 K": [667, 469, 276, 109], "900 K": [724, 526, 330, 146]}, "seebeck_coefficient_by_axis_microvolt_per_K": {"best conducting": {"300 K": [621, 424, 240, 93], "600 K": [722, 524, 328, 141], "900 K": [761, 563, 365, 198]}, "second": {"300 K": [659, 461, 267, 100], "600 K": [743, 545, 348, 159], "900 K": [788, 589, 391, 169]}, "third": {"300 K": [661, 462, 264, 93], "600 K": [732, 533, 336, 146], "900 K": [766, 567, 369, 172]}}, "conductivity_over_relaxation_time_1e18_per_ohm_m_s": {"300 K": [0.025, 0.25, 2.5, 22], "600 K": [0.022, 0.22, 2.2, 20], "900 K": [0.019, 0.19, 1.8, 17]}, "conductivity_over_relaxation_time_by_axis_1e18_per_ohm_m_s": {"best conducting": {"300 K": [0.035, 0.35, 3.3, 28], "600 K": [0.027, 0.27, 2.7, 24], "900 K": [0.022, 0.22, 2.2, 21]}, "second": {"300 K": [0.025, 0.25, 2.5, 25], "600 K": [0.024, 0.24, 2.4, 23], "900 K": [0.022, 0.22, 2.2, 20]}, "third": {"300 K": [0.016, 0.16, 1.6, 14], "600 K": [0.014, 0.14, 1.4, 13], "900 K": [0.012, 0.12, 1.2, 11]}}, "undoped_seebeck_coefficient_microvolt_per_K": {"900 K": -271}, "undoped_seebeck_coefficient_with_scattering_by_density_of_states_microvolt_per_K": {"900 K": -907}, "undoped_seebeck_coefficient_by_axis_microvolt_per_K": {"best conducting": {"900 K": -414}, "second": {"900 K": -137}, "third": {"900 K": -158}}, "undoped_conductivity_over_relaxation_time_1e18_per_ohm_m_s": {"900 K": 0.00017}, "undoped_conductivity_over_relaxation_time_by_axis_1e18_per_ohm_m_s": {"best conducting": {"900 K": 0.00025}, "second": {"900 K": 0.00016}, "third": {"900 K": 0.00012}}, "undoped_carriers_of_each_sign_per_cm3": {"900 K": 3300000000000000.0}, "fermi_level_below_the_valence_band_top_eV": {"300 K": [-0.12, -0.06, 0.01, 0.11], "600 K": [-0.31, -0.19, -0.06, 0.08], "900 K": [-0.52, -0.34, -0.16, 0.05]}, "conductivity_mass_in_electron_masses": {"300 K": [1.1, 1.1, 1.1, 1.3], "600 K": [1.3, 1.3, 1.3, 1.4], "900 K": [1.5, 1.5, 1.5, 1.7]}, "seebeck_mass_in_electron_masses": {"300 K": [3.2, 3.2, 3.3, 3.4], "600 K": [3.2, 3.2, 3.2, 3.0], "900 K": [2.9, 2.9, 2.9, 2.7]}, "highest_power_factor_over_relaxation_time_1e10_W_per_m_K2_s": {"300 K": 22, "600 K": 44, "900 K": 56}, "doping_at_that_power_factor_per_cm3": {"300 K": 5e+20, "600 K": 8e+20, "900 K": 1e+21}, "seebeck_coefficient_at_that_power_factor_microvolt_per_K": {"300 K": 140, "600 K": 170, "900 K": 181}, "gap_of_these_bands_eV": 1.75}, "structure": {"cell": {"a": 5.714, "b": 3.633, "c": 7.924, "beta": 108.28}, "sites": [["Y", "2e", 0.2015, 0.25, 0.3998], ["W", "2e", 0.3847, 0.25, 0.8197], ["N", "2e", 0.0728, 0.25, 0.6539], ["N", "2e", 0.5612, 0.25, 0.6637], ["N", "2e", 0.6324, 0.25, 0.0904]], "relaxed_in": "r²SCAN", "starting_structure": "a calculated one from the Materials Project"}, "ground_state": {"method": "r²SCAN", "program": "dft", "energy_above_hull_meV_per_atom": 36, "magnetic_order": "none"}, "notes_on_the_results": {"notes": ["The bands have a gap of 1.75 eV, against a gap of 1.75 eV without spin–orbit coupling.", "Within 0.3 eV of their top, the valence bands have maxima at Γ (one valley) and at a point near k = (0.5, 0.23, 0) (2 valleys, 0.02 eV lower). Here k is in the reciprocal axes of the conventional cell. Valleys with a barrier of under 15 meV between them count as one.", "The undoped values hang on the gap, and the coefficient above all on the assumption that electrons and holes have the same relaxation time. At 900 K they hold only for a perfect crystal, since a real one's defects can outnumber so few carriers. At 900 K the coefficient can be tens of μV/K off, since the sums count no state over 18 kT from the Fermi level. At 300 and 600 K the gap is too wide for the sums to give them.", "The highest power factor is sought among the dopings of 10¹⁷ to 10²¹ per cm³ that give the coefficient the carriers' own sign, and leave the Fermi level within 0.5 eV of the gap. At 900 K it is still rising at one of those limits.", "The remaining notes are on the crystal's structure and ground state.", "The crystal lies 36 meV per atom above another structure of this formula, one from our own calculations in space group Pnma."]}, "run_times": {"this_property": ["r²SCAN+SOC single point with band energies, 3 runs (10 atoms, 60 k-points): from 12 s (bands at 75 k-points) to 20 s (bands at 232 k-points) on 16 vCPUs, summing to 48 s.", "BoltzTraP2, band interpolation and Boltzmann transport (10 atoms, 7 bands, 390 irreducible k-points): 8 s on 4 vCPUs (AMD EPYC).", "BoltzTraP2, band interpolation and search for valleys (10 atoms, 7 bands, 390 irreducible k-points): 5 s on 4 vCPUs (AMD EPYC).", "Together these used 14 vCPU-minutes."]}}